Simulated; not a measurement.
{"formula": "ZrO2", "space_group": "Pbca", "property": "point defect", "of": {"defect": "interstitial Zr"}, "method": {"name": "HSE06 supercell at one k-point, with the atoms held where r²SCAN left them after a search in PBEsol, and corrected for its size", "program": "VASP 6.6.1, with our DFT code for the band gap and the permittivities, and pydefect 0.10.1 for the correction"}, "notes": ["Charges from +5 to 0 were calculated, in a supercell of 96 atoms whose images lie 10.5 Å apart. There, at one mean-value k-point, away from Γ, VASP relaxed 17 defect structures with PBEsol, and then, with r²SCAN, the best at each charge that the defect held. A relaxation stops, often at its first step in the second functional, once it is predicted to gain under 4 meV more in the first or 8 meV in the second, and that gain is counted. One that runs out of steps may have up to 50 meV left. The size correction (after Kumagai and Oba) uses a static permittivity of 22 to 28 by axis.", "Each charge's spin was chosen at a k-point that splits degenerate levels, and in PBEsol unless another came close there, so a higher one may be the true one. Only its likeliest places were calculated, so a lower one may have been missed. Only the nearest neighbours are listed, so longer bonds may be left out.", "The remaining notes are on the crystal's structure and ground state.", "The gap in r²SCAN is typically 20 to 30% too narrow, by our tests."], "values": {"host_band_gap_eV": 5.38, "stable_charges": [5, 4, 3, 2, 1, 0], "further_charges_may_be_stable": true, "transition_levels": [{"charges": "+5/+4", "above_valence_band_eV": 0.41, "below_conduction_band_eV": 4.96}, {"charges": "+4/+3", "above_valence_band_eV": 3.5, "below_conduction_band_eV": 1.88}, {"charges": "+3/+2", "above_valence_band_eV": 3.79, "below_conduction_band_eV": 1.59}, {"charges": "+2/+1", "above_valence_band_eV": 3.85, "below_conduction_band_eV": 1.53}, {"charges": "+1/0", "above_valence_band_eV": 4.02, "below_conduction_band_eV": 1.36}]}, "structure": {"cell": {"a": 5.099, "b": 10.092, "c": 5.27}, "sites": [["Zr", "8c", 0.247, 0.1156, 0.0342], ["O", "8c", 0.0021, 0.0222, 0.7388], ["O", "8c", 0.1277, 0.7104, 0.3742]], "relaxed_in": "r²SCAN", "starting_structure": "a calculated one from the Materials Project"}, "ground_state": {"method": "r²SCAN", "program": "our DFT code", "energy_above_hull_meV_per_atom": 13, "magnetic_order": "none"}, "notes_on_the_results": {"notes": ["VASP then ran HSE06 on six of the defect's structures and on the perfect cell, with the atoms held. Those are the states that were stable in r²SCAN or might become so, with any other spin that lay lowest in PBEsol but that neither of the two could hold, and the hybrid hasn't tested any other charge. The valence-band top is the perfect cell's highest level, moved by r²SCAN's step from its k-point to the true top, and the gap of 5.4 eV is HSE06's by our DFT code.", "As the Fermi level rises through the gap, the defect's charge goes from +5 to +4, then +3, then +2, then +1, then 0. (+5/+4) lies 0.41 eV above the valence-band top and 4.96 eV below the conduction-band bottom. (+4/+3) lies 3.50 eV above the valence-band top and 1.88 eV below the conduction-band bottom. (+3/+2) lies 3.79 eV above the valence-band top and 1.59 eV below the conduction-band bottom. (+2/+1) lies 3.85 eV above the valence-band top and 1.53 eV below the conduction-band bottom. (+1/0) lies 4.02 eV above the valence-band top and 1.36 eV below the conduction-band bottom. No negative state was found to be stable in the gap.", "Counting from the valence-band top, the study from r²SCAN's energies, in the same gap, has (+5/+4) at 0.58 eV; (+4/+3) at 3.45 eV; (+3/+2) at 3.71 eV; (+2/+1) at 3.80 eV; (+1/0) at 3.93 eV.", "At a charge of +4, it has 7 O at 1.99 to 2.41 Å, and 3 Zr atoms have moved 0.6 to 0.8 Å away from it. At a charge of +3, with one unpaired electron and 74% of the atoms' spin on two Zr, it has 7 O at 2.03 to 2.37 Å. At a charge of +5, with one unpaired electron and 78% of the atoms' spin on two O, it has 8 O at 1.98 to 2.39 Å, and 2 O atoms have moved 0.8 to 1.0 Å off their sites. At a charge of +2, with two unpaired electrons and 43% of the atoms' spin on one Zr, it has 7 O at 2.06 to 2.38 Å. At a charge of +1, with one unpaired electron and 42% of the atoms' spin on one Zr, it has 7 O at 2.10 to 2.39 Å, and one O atom has moved 0.8 Å away from it.", "Where Zr has a partly filled d or f shell, its levels are less sure, since its structures and spins come from semilocal functionals, and a hybrid too can misplace such a shell. No run was made at a negative charge, since the search stops where PBEsol shows no level of the defect's own for more electrons, so such a state isn't ruled out. At a charge of +5 the correction for the cell's size is 3.0 eV. It takes the charge as a point, and hasn't been tested here at so high a charge, so what rests on that state is less sure than usual.", "The charges +2 and +1 are stable by 0.08 eV at most, which is within this method's error, so they may not all be stable. In the study in r²SCAN, the last hole at a charge of +5 is bound hardly more deeply, if at all, than one that traps itself in the perfect crystal, which gains 0.59 eV with its self-interaction avoided. So it may belong or pass to the host, and that charge may not be stable. HSE06 often makes so wide a gap too narrow, by a few tenths of an eV or, in the widest, by over 2 eV, so levels may lie further from one edge or both than is given, and one just inside the true gap may be missed.", "The remaining notes are on the crystal's structure and ground state.", "The crystal lies 13 meV per atom above another structure of this formula, a measured one (COD 2300296) in space group P2_1/c."], "on_the_method": {"known_error": "This sort of defect wasn't checked systematically, but donors' levels deeper than 0.1 eV were 0.3 eV from measured ones on average, and anion vacancies' 0.5 eV."}}, "run_times": {"this_property": ["Our DFT code, r²SCAN single point (24 atoms, 48 k-points): 15 s on 4 vCPUs (AMD EPYC).", "Our DFT code, HSE06 single point with band energies (24 atoms, 18 k-points, bands at 3 k-points): 66 s on 16 vCPUs (AMD EPYC).", "Our DFT code, r²SCAN single point with band energies (24 atoms, 64 k-points, bands at 4 k-points): 18 s on 4 vCPUs (AMD EPYC).", "Our DFT code, r²SCAN DFPT Γ-point phonons, permittivity and Born charges with their ground state (24 atoms, 48 k-points, further k-points of its own for the field's response): 71 s on 16 vCPUs (AMD EPYC).", "pydefect, finite-size charge corrections, 25 runs: 2 to 3 s each on 4 vCPUs (AMD EPYC), summing to 51 s.", "Its runs, timed or not, include those on the perfect crystal, and the semilocal search for the defect's structures."]}}